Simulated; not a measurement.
{"material": "amorphous In₅₉Zn₂₇Ga₁₄ oxide", "nominal_atomic_percent": {"Ga": 5.92, "In": 24.95, "O": 57.72, "Zn": 11.42}, "how_its_cells_were_made": "The learned potential PET-MAD-S 1.6 cooled 6 melts of about 100 atoms (starting temperature 2900 to 3500 K) at 64 to 210 K/ps, with its pressure corrected to DFT's, to 45% of their starting temperature, and then to 300 K in a few ps. VASP, in r²SCAN+rVV10 without spin, then relaxed each glass's atoms and volume at 0 K. Springs kept the hot anions from pairing. So fast a quench leaves more disorder than a real glass has, and the composition may really crystallise or unmix.", "cell": "Number 4 of 6. One cell's values scatter about the glass's.", "atoms_in_the_cell": {"Ga": 6, "In": 26, "O": 60, "Zn": 12}, "structure": {"method": "A learned potential's quench, last relaxed in r²SCAN+rVV10 by our DFT code.", "cubic_cell_side_angstrom": 11.005, "positions_angstrom": {"Ga": [[6.46, 9.25, 3.52], [7.97, 9.69, 9.18], [8.97, 2.57, 4.88], [6.54, 3.87, 1.02], [8.53, 4.21, 9.82], [9.29, 5.89, 5.5]], "In": [[3.89, 1.57, 0.84], [3.88, 5.37, 0.56], [8.99, 9.39, 5.92], [5.5, 2.75, 9.43], [2.6, 7.35, 9.12], [9.5, 3.8, 2.07], [4.89, 10.42, 9.12], [0.77, 4.85, 4.0], [6.17, 5.84, 3.53], [1.14, 9.78, 1.24], [1.08, 4.0, 10.75], [9.62, 6.67, 8.54], [1.34, 1.96, 5.36], [8.14, 7.05, 0.99], [2.84, 3.98, 7.29], [5.03, 8.47, 0.99], [2.78, 10.15, 6.51], [3.71, 0.13, 3.62], [6.2, 6.97, 9.34], [10.66, 0.34, 7.6], [3.81, 3.67, 3.73], [10.68, 3.56, 7.7], [3.21, 7.59, 3.71], [9.83, 1.11, 10.71], [5.21, 1.8, 6.28], [6.84, 4.46, 6.7]], "O": [[7.06, 9.24, 5.23], [4.35, 7.22, 10.23], [0.07, 9.6, 6.46], [10.85, 6.69, 4.81], [9.72, 1.97, 8.71], [9.81, 9.54, 3.97], [4.46, 1.86, 2.9], [2.73, 5.48, 4.06], [4.61, 9.38, 3.02], [1.43, 8.42, 10.78], [5.65, 4.67, 10.53], [5.17, 4.5, 2.22], [3.35, 2.63, 5.61], [0.17, 5.12, 1.91], [8.04, 0.11, 10.38], [9.19, 4.91, 7.1], [3.01, 6.04, 7.46], [8.31, 3.2, 0.34], [4.97, 10.43, 0.24], [0.62, 7.4, 8.27], [1.44, 2.87, 3.47], [1.7, 0.85, 7.22], [2.39, 0.37, 1.72], [5.93, 2.12, 0.46], [1.35, 8.47, 2.86], [2.3, 8.42, 5.44], [1.01, 4.03, 6.15], [6.85, 8.24, 10.95], [10.32, 4.73, 9.55], [4.86, 3.5, 7.62], [9.06, 1.96, 3.15], [7.74, 5.12, 1.96], [6.78, 7.66, 2.57], [7.23, 10.59, 2.51], [6.06, 6.29, 7.41], [10.03, 7.67, 1.37], [9.65, 4.27, 4.35], [1.56, 3.18, 8.81], [4.51, 10.97, 5.61], [6.39, 9.03, 8.48], [3.86, 7.01, 1.84], [2.92, 3.45, 0.67], [7.4, 3.44, 8.59], [5.29, 4.49, 5.1], [1.97, 5.86, 10.64], [10.27, 1.81, 5.99], [3.79, 1.31, 9.71], [3.22, 9.36, 8.38], [7.4, 2.45, 5.95], [8.93, 7.47, 6.69], [5.99, 1.01, 8.15], [7.53, 5.91, 5.1], [5.03, 7.24, 4.77], [1.87, 0.1, 4.56], [8.08, 6.03, 9.93], [10.92, 2.6, 0.71], [9.37, 8.55, 9.49], [0.44, 0.03, 9.64], [10.56, 0.09, 1.52], [8.64, 10.66, 7.6]], "Zn": [[10.42, 7.78, 3.21], [0.83, 7.59, 6.38], [0.69, 6.78, 0.83], [2.0, 1.24, 9.13], [9.08, 10.99, 2.81], [7.89, 1.54, 7.86], [4.35, 6.09, 6.12], [0.72, 9.61, 4.48], [0.2, 9.07, 9.43], [6.71, 0.27, 0.81], [6.68, 7.59, 6.11], [0.89, 1.64, 2.12]]}}, "density": {"method": "The volume that VASP's r²SCAN+rVV10 gave after the learned potential's quench.", "known_error": "It was 4% from the measured density (root mean square) in 45 oxide glasses and dense films.", "g_per_cm3": 6.41}, "thermal_conductivity": {"method": "Calculated by the harmonic theory of Allen and Feldman, in r²SCAN+rVV10 without spin, by our plane-wave PAW DFT code. That relaxed the cell's atoms again at its volume, to 0.003 eV/Å, and found its force constants by perturbation theory, at 500 eV and Γ. They were interpolated to 4×4×4 wavevectors, with the long-ranged forces of the Born charges. A mode's diffusivity sums its couplings to the others by the heat flux, and we gave that sum's delta function a Gaussian's standard deviation of 0.95 meV, which is four spacings of the lower half of the modes. The modes have Bose–Einstein statistics, and the structure is frozen at every temperature. Anharmonicity, the long free paths of sound waves, any electrons' heat and a film's interfaces are left out.", "known_error": "It usually reads low, and it failed its check on films. For about 55 bulk oxide glasses at room temperature, it gave a median 0.8 of the measured value, and 0.65 to 1.1 for eight in ten. About a quarter of those were measured as diffusivities, which we multiplied by our own heat capacities. For 19 oxide and nitride films the median was 0.8 too, but that range was 0.5 to 1.6, and it predicted the changes between one laboratory's films no better than assuming none. In–Zn and In–Ga–Zn oxides read 0.45 to 0.75, and no oxide of Hf or Zr could be checked. Other temperatures are nearly unchecked, and the cold values can be much lower still, as Si₃N₄'s was at 100 K.", "at_300_k_w_per_m_k": 0.772, "along_x_y_and_z_at_300_k_w_per_m_k": [0.796, 0.755, 0.764], "by_temperature_w_per_m_k": {"100 K": 0.436, "150 K": 0.572, "200 K": 0.666, "250 K": 0.729, "300 K": 0.772, "400 K": 0.823, "500 K": 0.851, "600 K": 0.867}}, "dielectric_response": {"method": "Perturbation theory in r²SCAN+rVV10 by our DFT code, on a shifted 2×2×2 mesh, with the ions' part from the harmonic modes at Γ. One soft mode can dominate that part in a cell.", "known_error": "These weren't themselves checked against measurements. In 356 oxide cells both constants were a median 2% above those of a method in VASP, whose static constant erred by about 25% against measured oxides. That one was 1.6 to 1.8 times too high for five of nine films with much La or Zr, and only 0.4 to 0.6 of the four highest measured constants, those of Nb₂O₅, SrTa₂O₆, LaLuO₃ and a bismuth borate.", "electronic_dielectric_constant": 4.33, "static_dielectric_constant": 13.9, "mean_born_charges_e": {"Ga": 2.92, "In": 3.22, "O": -2.12, "Zn": 2.13}}, "notes_on_the_results": {"remarks": ["1 of the 6 melts showed Bragg peaks at first, and ended amorphous only when cooled again, faster."]}, "run_times": ["r²SCAN+rVV10 relaxation, perturbation theory with a field and Allen–Feldman sums in our DFT code (104 atoms): 811 s on 16 vCPUs (AMD EPYC)."]}